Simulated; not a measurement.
{"formula": "Sc3Zr3RuBi2", "space_group": "P-62m", "property": "magnetic ground state among collinear orders", "method": {"name": "r²SCAN", "program": "dft", "known_error": "On metals with no moment on V to Ni or in an f shell in our tests, it told rightly whether a magnet has a net moment or is an antiferromagnet in 4 of 7, gave moments to 7 of 18 that have no magnetic order, and made weak magnets' moments several times too large. Its competing phases and elements may have used any of our builds. Put on one zero, their energies agreed within 0.13 meV per atom in nine of ten, but about one magnetic run in fifty ended in another state."}, "notes": ["The moments are spins alone, and a site's is that within a sphere whose radius is about 0.4 of its atom's shortest bond.", "The values with spin–orbit coupling rest on a further run, with no atom moved and the spins started along c. All the others leave it out."], "caution": "Some of these results are doubtful; see the notes after them.", "structure": {"cell": {"a": 7.946, "c": 3.808}, "sites": [["Sc", "3f", 0.3917, 0, 0], ["Zr", "3g", 0.7617, 0, 0.5], ["Ru", "1a", 0, 0, 0], ["Bi", "2d", "1/3", "2/3", 0.5]], "relaxed_in": "r²SCAN", "starting_structure": "a calculated one from the Open Quantum Materials Database"}, "values": {"magnetic_order": "ferromagnetic", "kind_of_order_is_decided_in_this_method": false, "net_moment_μB_per_formula_unit": 1.75, "magnetisation_T": 0.098, "site_moments_μB": {"Sc": 0.17, "Zr": 0.12, "Ru": 0.14}, "spin_polarisation_at_fermi_level_percent": -5, "with_spin_orbit": {"sizes_of_spin_moments_μB": {"Sc": 0.15}, "net_spin_moment_μB_per_formula_unit": 1.49}, "without_it_on_the_same_k_points": {"sizes_of_spin_moments_μB": {"Sc": 0.16}, "net_spin_moment_μB_per_formula_unit": 1.65}, "list_of_orders": [{"order": "parallel spins", "energy_meV_per_magnetic_atom": 0}, {"order": "no moments", "energy_meV_per_magnetic_atom": 2.9}]}, "ground_state": {"method": "r²SCAN", "program": "dft", "energy_above_hull_meV_per_atom": 79}, "notes_on_the_results": {"notes": ["By their coarse meshes of k-points, the list's energies can be several meV off.", "The polarisation is averaged over about 0.1 eV, and is negative since it favours the minority spin.", "The magnetic order is undecided, since the lowest states are too close to rank with confidence. One of them has no moments, and the values are for another. DFT often gives a metal weak moments that the real one lacks, so this one's may not be real.", "This is the lowest state found from seven collinear starts. The list's distances and energies, per Sc or Zr or Ru atom, are from rougher runs with fewer k-points, on the structure relaxed from parallel spins. With the two compared states relaxed and with the full k-points, the best other state lies 2.4 meV per Sc or Zr or Ru atom higher."]}}